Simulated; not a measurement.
{"material": "amorphous InGaZnO₄", "defect": "In vacancy", "method": "These results are calculated by density functional theory, in the hybrid HSE06 unless a key names another functional. The film is modelled by 6 periodic cells, with no surface, which were chosen from 8 for a low energy and a wide gap. First the learned potential PET-MAD-S 1.6 quenched them from the melt at about 60 K/ps, with springs to keep hot anions from pairing. r²SCAN then aged each by keeping whichever of over 100 local disturbances lowered it, and r²SCAN+rVV10 relaxed it to zero stress. Plain r²SCAN then relaxed its atoms once more. Each site is a random In atom of a cell. The film only relaxes about the defect, and isn't melted or annealed with it. The search can move the defect by a bond or more, and to another place at each charge. Our plane-wave PAW DFT code relaxed each charge at fixed volume and spin, first in r²SCAN (500 eV) from distorted starts and from the neighbouring charges' structures, and then in HSE06 (450 eV) from the best of those, at the k-point (¼, ¼, ¼), with Γ too for the band edges. Spin–orbit coupling and zero-point motion are left out. Charged cells have Kumagai and Oba's correction, and vertical levels that of Gake et al., both in our own code, with the film's dielectric constants from perturbation theory in r²SCAN, at Γ in one to three of its cells.", "known_error": "In our tests, mostly on vacancies, H and main-group guests in oxides and nitrides, a site's thermodynamic level in HSE06 moved by 0.05 eV in VASP at the same structures (root mean square), by 0.2 in a cell four times as large, and by 0.2 with 60% more starts, which moved a mean of six sites by 0.1. Most hardly moved, and a few by 1 eV or more. Those starts moved HSE06's vertical levels by 0.4 eV, and formation energies in both HSE06 and r²SCAN by 0.2, apart from two sites in Si₃N₄. Where we compared them, HSE06's gaps of such cells lay from about 1.5 eV under measured ones (SiO₂ and AlN) to about 1 over (Nb₂O₅), so whether a level near an edge is in a real film's gap isn't settled.", "check_against_measurements": "In HSE06, eleven vertical levels in amorphous oxides were 0.9 eV from measured absorption, photoemission and detrapping energies (root mean square), which misses our bar of 0.6, though an absorption also has the attraction that these leave out. The error in a change was 1.2 eV, against 2.1 for predicting none. HSE06's thermodynamic levels in two silicate glasses failed against redox potentials in melts: under 80% of pairs were in order, and changes were worse than predicting none. A melt compensates each charge and these cells don't, and the errors follow the defect's charge, by about 1 eV for each unit.", "definitions": "A level is the Fermi level at which two relaxed charges are equal in energy, whatever barrier lies between them. A vertical level keeps the atoms of its first charge, and has no attraction between electron and hole. Each method's edges are its own highest filled and lowest empty levels of the same cell with nothing added. They can be tail states, and they and the film's own traps can lie on the miscoordinated atoms that a fast quench leaves. U is the level at which a charge gains an electron less that at which it loses one. It is given only at sites where every carrier is on or beside the defect, so its mean needn't be the difference of the mean levels. A carrier counts as spread if under about half of it lies in a sphere of 15 atoms' volume. So small a cell can't hold a shallow, hydrogen-like state. A state with no unpaired electron is spin-restricted. Each method has its own state of each charge, which is the lowest that it found, except that one with a spread carrier has to be 0.7 eV lower to count, and one with a carrier trapped elsewhere 0.5 eV. Charges that weren't tried can be lower, as the film itself can trap further carriers. A bond is any contact within 0.45 Å of the covalent radii's sum that no third atom bridges at over 80°. Formation energies have the Fermi level at the method's own valence edge, and exchange atoms with tetragonal In. They leave out what the glass itself gained, where undoing the defect shows a gain. An atom's spin or share is that in its Voronoi cell.", "charges_tried": ["−1", "−2", "−3"], "site": "5 of 6", "place_angstrom": [0.81, 7.82, 3.64], "bonds_of_the_In_that_was_there_in_r2scan": "O at 2.05, O at 2.14, O at 2.17, O at 2.20, O at 2.35, O at 2.35 Å", "the_host_cells_atoms_by_number_of_bonds_in_r2scan": {"Ga": {"4": 8, "5": 6, "6": 1}, "In": {"5": 9, "6": 6}, "O": {"3": 26, "4": 33, "5": 1}, "Zn": {"4": 9, "5": 6}}, "structure_before_relaxing_made_from_the_r2scan_host": {"lattice_angstrom": [[10.6, -0.059, 0.395], [-0.066, 11.175, 0.141], [0.393, 0.138, 10.858]], "positions_angstrom": {"Ga1": [1.38, 1.58, 4.5], "Ga2": [7.53, 7.0, 7.79], "Ga3": [9.62, 3.79, 11.62], "Ga4": [6.83, 8.03, 1.94], "Ga5": [9.24, 5.79, 5.77], "Ga6": [1.79, 3.6, 10.09], "Ga7": [7.7, 9.01, 9.91], "Ga8": [8.9, 9.95, 2.84], "Ga9": [10.63, 9.94, 10.48], "Ga10": [6.16, 10.02, 4.34], "Ga11": [10.18, 0.3, 7.82], "Ga12": [4.55, 5.73, 8.02], "Ga13": [0.6, 0.94, 1.08], "Ga14": [3.79, 7.86, 2.95], "Ga15": [2.96, 10.73, 3.1], "In16": [4.74, 8.88, 8.29], "In17": [4.04, 1.18, 6.01], "In18": [5.61, 6.95, 5.17], "In19": [6.97, 5.19, 2.85], "In20": [2.23, 6.42, 6.03], "In21": [8.05, 1.34, 9.71], "In22": [6.56, 4.03, 5.97], "In23": [4.73, 2.64, 8.94], "In24": [10.04, 5.07, 8.82], "In25": [2.7, 0.05, 8.93], "In26": [8.59, 1.82, 3.44], "In27": [10.65, 8.45, 7.77], "In28": [9.82, 7.12, 0.9], "In29": [0.23, 4.5, 3.02], "O30": [0.6, 2.84, 11.37], "O31": [8.21, 6.08, 9.19], "O32": [2.21, 4.14, 2.46], "O33": [0.51, 6.43, 2.05], "O34": [2.48, 11.25, 4.87], "O35": [0.88, 3.6, 8.49], "O36": [1.32, 8.24, 10.39], "O37": [10.33, 5.34, 10.89], "O38": [8.12, 6.76, 2.06], "O39": [5.58, 7.15, 3.04], "O40": [2.74, 2.77, 5.14], "O41": [0.54, 1.57, 6.31], "O42": [2.83, 6.67, 3.99], "O43": [5.39, 4.55, 9.18], "O44": [3.86, 10.44, 7.25], "O45": [8.47, 1.33, 7.61], "O46": [1.84, 1.09, 2.49], "O47": [6.68, 8.7, 5.5], "O48": [3.15, 2.37, 10.46], "O49": [8.86, 3.96, 2.55], "O50": [7.97, 11.05, 4.67], "O51": [1.2, -0.35, -0.07], "O52": [6.78, 8.56, 8.34], "O53": [3.13, 1.77, 7.86], "O54": [9.65, 8.81, 4.06], "O55": [5.58, 0.54, 4.77], "O56": [8.51, 3.34, 10.25], "O57": [6.19, 5.92, 7.02], "O58": [2.16, 9.14, 2.52], "O59": [5.65, 2.38, 6.96], "O60": [4.06, 10.01, 10.06], "O61": [4.07, 7.58, 6.56], "O62": [4.29, 9.35, 4.07], "O63": [10.51, 2.56, 4.36], "O64": [3.48, 7.29, 1.2], "O65": [7.12, 10.67, 10.28], "O66": [7.86, 2.65, 5.19], "O67": [10.95, 5.73, 5.14], "O68": [5.98, 4.92, 0.96], "O69": [9.68, 0.44, 2.34], "O70": [9.35, 9.18, 1.2], "O71": [4.34, 11.2, 1.99], "O72": [1.4, 8.38, 5.66], "O73": [4.21, 7.08, 9.25], "O74": [0.95, 6.62, 7.83], "O75": [9.0, 7.33, 6.73], "O76": [7.11, 1.85, 1.99], "O77": [5.32, 4.84, 4.45], "O78": [6.61, 8.07, 11.09], "O79": [1.01, 10.21, 8.31], "O80": [9.51, 10.02, 7.08], "O81": [9.87, 11.61, 9.85], "O82": [7.02, 9.69, 2.68], "O83": [9.47, 8.56, 9.65], "O84": [2.6, 5.19, 10.42], "O85": [4.55, 2.83, 2.53], "O86": [6.02, 1.85, 10.33], "O87": [9.13, 4.42, 7.02], "O88": [7.72, 5.6, 4.8], "O89": [3.25, 4.88, 7.04], "Zn90": [2.38, 8.95, 0.52], "Zn91": [7.26, 0.97, 6.08], "Zn92": [7.14, 4.77, 10.0], "Zn93": [3.66, 4.05, 3.83], "Zn94": [3.07, 9.4, 5.75], "Zn95": [8.57, 9.28, 5.63], "Zn96": [1.99, 3.18, 6.99], "Zn97": [5.28, 6.62, 10.97], "Zn98": [5.12, -0.26, 0.12], "Zn99": [5.55, 1.21, 2.92], "Zn100": [2.28, 5.76, 1.36], "Zn101": [5.82, 2.95, 1.01], "Zn102": [2.97, 2.49, 1.53], "Zn103": [9.54, 2.65, 6.36], "Zn104": [2.14, 6.77, 9.43]}}, "gap_in_hse06_ev": 2.5, "gap_in_r2scan_ev": 1.34, "levels": [{"charges": "−1/−2", "above_valence_edge_in_hse06_ev": 2.26, "below_conduction_edge_in_hse06_ev": 0.24, "above_valence_edge_in_r2scan_ev": 1.19}, {"charges": "−2/−3", "above_valence_edge_in_hse06_ev": 1.51, "below_conduction_edge_in_hse06_ev": 1.0, "above_valence_edge_in_r2scan_ev": 0.74}, {"charges": "−1/−3", "above_valence_edge_in_hse06_ev": 1.89, "below_conduction_edge_in_hse06_ev": 0.62, "above_valence_edge_in_r2scan_ev": 0.97}], "vertical_levels": [{"from_charge": "−2", "to_charge": "−3", "above_valence_edge_in_hse06_ev": 3.39, "below_conduction_edge_in_hse06_ev": -0.88, "notes_on_hse06": ["Here it lies within the conduction band."]}], "u_by_charge_in_hse06_ev": {"−2": -0.76}, "states_in_hse06": [{"charge": "−1", "unpaired_electrons": 0, "carriers": "on or beside the defect", "lowest_of_the_charges_tried_at_fermi_levels": "below 1.89 eV", "formation_energy_in_r2scan_ev": 7.01, "correction_included_in_hse06_ev": 0.42, "new_bonds_between_anions": ["O50–O54 at 1.48 Å"], "other_minima": [{"uncorrected_energy_over_this_in_hse06_ev": 1.31, "unpaired_electrons": 2, "carriers": "some trapped elsewhere in the film"}], "unpaired_electrons_tried_in_either_method": [0, 2], "starts": {"HSE06": 3, "r²SCAN": 18}, "largest_force_ev_per_angstrom": 0.023, "relaxed_positions_of_atoms_that_moved_over_0.15_angstrom": {"Ga5": [9.39, 5.7, 5.83], "Ga8": [8.78, 10.18, 2.59], "Ga10": [5.89, 9.82, 4.31], "Ga14": [3.53, 7.8, 2.99], "In18": [5.29, 6.89, 5.11], "In22": [6.73, 4.06, 5.96], "In26": [8.68, 1.99, 3.4], "In28": [9.92, 7.11, 1.09], "O38": [8.13, 6.9, 2.17], "O42": [3.29, 6.42, 4.23], "O47": [6.63, 8.58, 5.41], "O50": [8.35, 11.23, 4.69], "O54": [9.3, 10.13, 4.38], "O55": [5.74, 0.39, 4.86], "O61": [4.06, 7.51, 6.76], "O62": [4.14, 9.21, 4.23], "O67": [11.11, 5.32, 5.43], "O69": [9.52, 0.64, 2.02], "O71": [4.44, 11.09, 2.11], "O72": [1.37, 8.39, 5.83], "O77": [5.53, 4.77, 4.37], "O80": [9.35, 9.94, 7.21], "O87": [9.01, 4.37, 7.1], "O88": [7.99, 5.42, 4.75], "Zn91": [7.2, 1.01, 6.21], "Zn94": [2.87, 9.5, 5.8], "Zn95": [8.42, 9.08, 5.83]}}, {"charge": "−2", "unpaired_electrons": 1, "carriers": "on or beside the defect", "formation_energy_in_r2scan_ev": 8.2, "correction_included_in_hse06_ev": 1.09, "atoms_with_most_spin": [{"atom": "O54", "spin": 0.94, "from_where_the_vacancy_was_made_angstrom": 2.1, "bonds": "Ga at 1.92, Zn at 2.00 Å"}], "other_minima": [{"uncorrected_energy_over_this_in_hse06_ev": 0.74, "unpaired_electrons": 1}], "unpaired_electrons_tried_in_either_method": [1], "starts": {"HSE06": 3, "r²SCAN": 10}, "largest_force_ev_per_angstrom": 0.021, "relaxed_positions_of_atoms_that_moved_over_0.15_angstrom": {"Ga5": [9.41, 5.71, 5.84], "Ga8": [8.74, 10.04, 2.78], "Ga10": [6.06, 9.89, 4.32], "Ga12": [4.52, 5.87, 7.95], "Ga14": [3.59, 7.81, 2.99], "In18": [5.34, 6.9, 5.1], "In22": [6.76, 4.04, 5.99], "In28": [9.91, 7.15, 1.2], "O33": [0.51, 6.24, 2.14], "O37": [10.2, 5.44, 10.93], "O38": [8.11, 6.87, 2.19], "O42": [3.32, 6.43, 4.24], "O43": [5.36, 4.7, 9.2], "O47": [6.68, 8.54, 5.4], "O50": [8.04, 10.93, 4.53], "O54": [9.55, 8.69, 3.89], "O55": [5.66, 0.45, 4.87], "O58": [2.32, 9.15, 2.44], "O59": [5.63, 2.53, 6.98], "O61": [4.1, 7.53, 6.75], "O67": [11.12, 5.28, 5.45], "O72": [1.46, 8.39, 5.82], "O77": [5.55, 4.77, 4.41], "O80": [9.56, 10.03, 6.9], "O83": [9.43, 8.7, 9.52], "O87": [9.02, 4.37, 7.12], "O88": [8.02, 5.38, 4.77], "Zn91": [7.4, 0.79, 5.98], "Zn95": [8.56, 9.14, 5.56]}}, {"charge": "−3", "unpaired_electrons": 0, "lowest_of_the_charges_tried_at_fermi_levels": "above 1.89 eV", "formation_energy_in_r2scan_ev": 8.94, "correction_included_in_hse06_ev": 1.91, "In_atoms_that_moved_over_1.2_angstrom_and_may_have_moved_the_defect": 1, "unpaired_electrons_tried_in_either_method": [0], "starts": {"HSE06": 2, "r²SCAN": 9}, "largest_force_ev_per_angstrom": 0.01, "relaxed_positions_of_atoms_that_moved_over_0.15_angstrom": {"Ga2": [7.45, 7.06, 7.67], "Ga5": [9.38, 5.71, 5.83], "Ga8": [8.7, 10.23, 2.86], "Ga10": [5.93, 9.81, 4.37], "Ga14": [3.57, 7.77, 3.02], "In18": [5.31, 6.88, 5.14], "In22": [6.71, 4.04, 6.01], "In24": [9.89, 4.98, 8.81], "In28": [10.05, 7.71, 2.06], "In29": [0.32, 4.47, 3.14], "O31": [8.1, 6.11, 9.07], "O33": [0.6, 6.2, 2.13], "O36": [1.12, 8.34, 10.72], "O42": [3.31, 6.41, 4.28], "O47": [6.68, 8.55, 5.43], "O50": [8.17, 11.11, 4.54], "O54": [9.58, 8.87, 3.75], "O55": [5.65, 0.39, 4.84], "O61": [4.04, 7.53, 6.78], "O62": [4.15, 9.21, 4.21], "O64": [3.45, 7.14, 1.26], "O67": [11.1, 5.29, 5.46], "O69": [9.61, 0.6, 2.18], "O70": [9.04, 9.38, 1.16], "O72": [1.41, 8.34, 5.83], "O73": [4.49, 7.1, 9.37], "O74": [0.73, 6.57, 7.9], "O77": [5.53, 4.75, 4.4], "O80": [9.51, 10.0, 6.9], "O82": [6.82, 9.77, 2.72], "O83": [9.43, 8.72, 9.51], "O84": [2.53, 5.26, 10.28], "O87": [8.95, 4.32, 7.06], "O88": [7.99, 5.41, 4.75], "Zn90": [2.47, 8.82, 0.49], "Zn91": [7.38, 0.81, 5.97], "Zn94": [2.92, 9.44, 5.83], "Zn95": [8.66, 9.13, 5.42], "Zn100": [2.26, 5.63, 1.28], "Zn104": [1.25, 6.65, 9.82]}}]}